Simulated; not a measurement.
{"material": "amorphous SiO₂/largely crystalline HfO₂ with an oxide layer of 75% Hg and 25% Ta", "family": "dipole layers between amorphous silica and largely crystalline hafnia", "design": {"dopant": "Hg", "codopant": "Ta", "share": 25}, "added_cations_1e14_per_cm2": {"Hg": 5.44, "Ta": 1.81}, "method": "Learned potentials made this structure. NEP89 quenched the two films, and PET-MAD relaxed them, and then, with every mass set to 25 u, melted the middle of the stack at 5000 K, held it at 3200 K for 4.5 ps, cooled it to 1400 K in 9 ps and then to 100 K, and relaxed it. r²SCAN at 500 eV (PAW, Γ point, dipole correction) then relaxed it for up to 12 steps, towards 0.12 eV/Å. Atoms tagged 0 stayed where the potentials put them, and those tagged 2 moved as one body. The undoped stacks' and crystalline oxides' values were calculated beforehand in the DFT code, with the same PAW files. A threshold shift is the vacuum step of a blank, which is the same stack with a layer of HfO₂, less this stack's.", "check_against_measurements": "This method missed its check: for six elements, differences between mean shifts were 0.32 V off, where 0.25 was allowed and predicting no change gives 0.44. That supports a large change's direction, and not its size. The other quantities are unchecked. No measured shift was compared for Hg.", "limits": "There is no silicon channel, gate metal or fixed charge, and the layer was put at the interface by hand. The potentials have no explicit long-range electrostatics. PET-MAD's energies favour large dipoles more than r²SCAN's do, so it probably exaggerates differences between layers. The slab's free faces can set its gap. The melt's height is fixed by an assumed volume for each oxide, which the added thickness mostly repeats.", "note": "This is one small glass. Its step scatters from glass to glass by 0.6 to 1.2 V, depending on the layer, so only the mean of many is a prediction. A state's shares are as the DFT code divides it among the atoms, and another division would give other shares.", "zero_of_the_shifts": "The blank only adds HfO₂ to HfO₂, which should shift nothing, yet its vacuum step lies 0.26 ± 0.05 V from that of the stack with no layer, for an unknown cause. So the zero of these shifts is unsure by about that much, and those from the blank were mostly more negative than the measured ones.", "r2SCAN": {"vacuum_step_hafnia_less_silica_eV": -1.301, "slab_gap_eV": 2.757, "highest_filled_state_shares": {"O": 0.65, "Si": 0.01, "Hf": 0.02, "Ta": 0.0, "Hg": 0.31}, "lowest_empty_state_shares": {"O": 0.44, "Si": 0.01, "Hf": 0.02, "Ta": 0.02, "Hg": 0.5}, "threshold_shift_V": -0.068, "largest_force_left_eV_per_angstrom": 1.098, "dopants": {"Hg": {"effective_coordination_number": 2.42, "oxygen_bond_angstrom": 2.157, "share_of_its_oxygens_on_Si": 0.54, "share_of_its_oxygens_on_Hf": 0.46}, "Ta": {"effective_coordination_number": 3.94, "oxygen_bond_angstrom": 1.845, "share_of_its_oxygens_on_Si": 0.5, "share_of_its_oxygens_on_Hf": 0.38}}, "Si_O_Si_bridges": 40, "oxygens_on_one_Si": 17, "O_O_bonds": 1}, "structure_from_the_learned_potentials": {"cell_angstrom": [10.5, 10.5, 29.0], "elements": "O O Si O O O O Si Si O O Si O O O Si O O Si Si Si O O Si O O O Si O O Si Si O O O O O Si Si O O O Si Si O O Si O O Si O O O O O O O O O Si O Si Si O O O O Si Si O O Si Hf O O O Hf Hf O O O Hf O Hf O Hf Hf O O Hf Hf O O O O Hf O O O O Hf Hf O Hf Hf O O O O O O O O O Hf Hf Hf Hf O O O O O Hf O O Hf O O O O Hf O O O Hf Hf O O O Hf O O O O O O O O O Ta Hg Hg O O Hg Hg O Ta O Hg Hg O", "tags": "1000101110101100011011011111001100111011010100010001010111100101000010001122121211112122222221222112121221121122111212221221111111121222112212211111111111111111111", "positions_angstrom": [[9.751, 3.216, 9.531], [0.514, 7.755, 7.923], [7.578, 5.099, 5.961], [5.448, 2.96, 7.316], [10.456, 1.071, 11.098], [6.96, 9.418, 5.744], [8.26, 0.32, 18.009], [9.147, 4.521, 10.314], [2.5, 0.66, 9.222], [1.35, 4.02, 5.377], [2.544, 0.497, 10.814], [0.034, 3.964, 6.361], [1.267, 1.657, 8.933], [3.986, 9.716, 12.861], [3.249, 5.728, 5.607], [6.077, 6.374, 8.215], [7.47, 6.648, 5.388], [9.741, 5.904, 9.586], [10.29, 1.707, 9.619], [3.808, 7.034, 6.371], [6.197, 3.56, 10.42], [7.52, 4.459, 10.2], [5.039, 7.69, 5.543], [5.435, 10.184, 12.339], [2.458, 7.696, 18.124], [7.935, 10.1, 10.292], [6.788, 2.079, 10.125], [4.348, 4.632, 12.588], [6.71, 7.757, 7.648], [0.316, 5.029, 7.553], [6.715, 0.516, 9.745], [2.646, 8.805, 12.75], [4.504, 6.445, 7.745], [2.979, 3.756, 7.448], [9.518, 4.293, 11.852], [1.333, 9.784, 12.643], [0.889, 6.159, 12.089], [4.164, 3.02, 8.272], [2.194, 6.335, 11.156], [4.992, 6.125, 12.877], [4.05, 3.232, 5.124], [1.854, 6.185, 9.553], [5.555, 2.891, 5.709], [1.351, 0.766, 11.926], [9.461, 0.794, 8.555], [3.743, 1.508, 8.681], [9.966, 0.881, 7.026], [5.446, 0.029, 10.746], [0.534, 10.145, 6.713], [2.902, 4.169, 5.857], [2.411, 9.718, 8.453], [6.177, 6.549, 9.814], [6.595, 4.036, 5.197], [5.573, 3.779, 11.915], [0.008, 2.388, 6.749], [6.022, 0.748, 13.434], [3.154, 5.056, 11.547], [2.814, 7.818, 11.44], [2.443, 7.845, 14.013], [0.559, 6.25, 8.564], [9.084, 4.483, 5.796], [6.604, 5.412, 18.531], [1.488, 8.949, 7.367], [4.847, 3.826, 9.516], [8.576, 0.774, 6.216], [6.12, 1.372, 5.534], [6.996, 5.216, 7.497], [7.029, 0.372, 6.47], [5.202, 6.548, 16.476], [2.605, 8.134, 6.481], [6.599, 0.377, 8.095], [6.583, 7.89, 6.024], [1.515, 2.28, 18.164], [2.801, 9.125, 20.221], [6.464, 5.585, 23.867], [1.545, 0.337, 22.061], [3.684, 3.898, 19.68], [2.656, 9.084, 22.343], [6.777, 9.687, 16.102], [9.322, 3.835, 21.863], [1.256, 5.075, 14.97], [2.76, 4.084, 15.669], [8.717, 0.696, 15.05], [9.67, 4.144, 19.498], [4.022, 2.087, 23.832], [1.511, 9.47, 18.597], [0.07, 0.333, 23.449], [4.075, 0.338, 21.867], [9.27, 2.086, 23.823], [2.659, 2.086, 22.352], [7.906, 5.584, 22.34], [9.269, 5.589, 23.819], [6.466, 9.08, 23.868], [2.899, 2.037, 20.236], [1.213, 2.085, 23.876], [5.321, 0.331, 23.452], [4.072, 3.834, 21.868], [1.134, 3.728, 19.49], [1.691, 1.937, 12.933], [6.791, 3.832, 22.061], [3.945, 7.381, 19.555], [5.319, 7.332, 23.446], [0.553, 0.758, 19.152], [5.32, 3.833, 23.453], [7.908, 2.084, 22.345], [2.895, 5.708, 20.256], [5.286, 2.442, 19.51], [1.542, 3.835, 22.062], [9.867, 2.789, 17.943], [5.228, 8.95, 19.816], [9.32, 7.333, 21.856], [6.792, 0.333, 22.058], [10.088, 5.854, 18.607], [6.276, 5.44, 16.923], [6.967, 2.049, 18.454], [0.067, 3.834, 23.451], [9.2, 9.443, 16.207], [2.656, 5.586, 22.346], [1.212, 5.587, 23.87], [9.324, 0.338, 21.861], [9.127, 8.234, 14.68], [4.07, 7.332, 21.862], [6.465, 2.081, 23.872], [4.252, 0.457, 19.682], [8.205, 1.941, 20.144], [3.834, 3.926, 13.927], [9.275, 0.177, 19.751], [8.589, 8.271, 17.666], [5.047, 7.716, 17.603], [3.821, 5.838, 16.107], [2.9, 0.454, 18.178], [0.067, 7.334, 23.443], [10.434, 8.856, 19.69], [1.539, 7.335, 22.051], [4.022, 9.082, 23.818], [7.906, 9.083, 22.338], [6.689, 9.006, 18.333], [7.83, 6.242, 13.026], [6.79, 7.334, 22.05], [1.214, 9.081, 23.868], [9.085, 7.265, 19.535], [9.271, 9.085, 23.813], [4.02, 5.587, 23.823], [0.564, 9.505, 16.78], [6.572, 2.138, 16.362], [8.397, 5.532, 20.406], [1.497, 2.571, 16.173], [5.161, 5.376, 19.305], [6.406, 8.856, 12.55], [5.905, 7.306, 15.207], [6.902, 0.766, 15.182], [2.322, 7.754, 16.037], [10.36, 7.254, 13.467], [3.191, 3.611, 17.753], [7.106, 6.907, 18.922], [0.964, 3.908, 13.027], [7.319, 8.196, 10.119], [7.52, 4.068, 18.581], [6.374, 7.194, 13.432], [7.909, 9.14, 20.15], [8.554, 4.298, 13.876], [9.642, 3.366, 15.953], [5.781, 0.343, 18.358]]}, "structure_after_r2SCAN": {"cell_angstrom": [10.5, 10.5, 29.0], "elements": "O O Si O O O O Si Si O O Si O O O Si O O Si Si Si O O Si O O O Si O O Si Si O O O O O Si Si O O O Si Si O O Si O O Si O O O O O O O O O Si O Si Si O O O O Si Si O O Si Hf O O O Hf Hf O O O Hf O Hf O Hf Hf O O Hf Hf O O O O Hf O O O O Hf Hf O Hf Hf O O O O O O O O O Hf Hf Hf Hf O O O O O Hf O O Hf O O O O Hf O O O Hf Hf O O O Hf O O O O O O O O O Ta Hg Hg O O Hg Hg O Ta O Hg Hg O", "tags": "1000101110101100011011011111001100111011010100010001010111100101000010001122121211112122222221222112121221121122111212221221111111121222112212211111111111111111111", "positions_angstrom": [[9.811, 3.239, 9.542], [0.514, 7.755, 7.923], [7.578, 5.099, 5.961], [5.448, 2.96, 7.316], [10.457, 1.102, 11.102], [6.96, 9.418, 5.744], [8.356, 0.744, 17.764], [9.156, 4.536, 10.296], [2.499, 0.662, 9.204], [1.35, 4.02, 5.377], [2.523, 0.47, 10.795], [0.034, 3.964, 6.361], [1.268, 1.659, 8.93], [3.958, 9.759, 12.788], [3.249, 5.728, 5.607], [6.077, 6.374, 8.215], [7.47, 6.648, 5.388], [9.771, 5.925, 9.607], [10.293, 1.713, 9.61], [3.808, 7.034, 6.371], [6.254, 3.536, 10.384], [7.55, 4.446, 10.085], [5.039, 7.69, 5.543], [5.413, 10.194, 12.267], [2.437, 7.78, 17.963], [7.945, 10.069, 10.298], [6.839, 2.043, 10.158], [4.486, 4.697, 12.514], [6.71, 7.757, 7.648], [0.316, 5.029, 7.553], [6.737, 0.49, 9.732], [2.651, 8.811, 12.654], [4.504, 6.445, 7.745], [2.979, 3.756, 7.448], [9.472, 4.32, 11.853], [1.303, 9.747, 12.6], [1.068, 5.997, 12.056], [4.164, 3.02, 8.272], [2.313, 6.322, 11.058], [5.111, 6.154, 12.954], [4.05, 3.232, 5.124], [1.893, 6.158, 9.489], [5.555, 2.891, 5.709], [1.341, 0.734, 11.91], [9.461, 0.794, 8.555], [3.743, 1.508, 8.681], [9.966, 0.881, 7.026], [5.434, -0.011, 10.671], [0.534, 10.145, 6.713], [2.902, 4.169, 5.857], [2.411, 9.718, 8.453], [6.161, 6.532, 9.813], [6.595, 4.036, 5.197], [5.715, 3.821, 11.904], [0.008, 2.388, 6.749], [5.987, 0.831, 13.288], [3.381, 5.14, 11.401], [2.806, 7.847, 11.334], [2.503, 7.814, 13.886], [0.559, 6.25, 8.564], [9.084, 4.483, 5.796], [6.8, 5.604, 18.573], [1.488, 8.949, 7.367], [4.873, 3.779, 9.528], [8.576, 0.774, 6.216], [6.12, 1.372, 5.534], [6.996, 5.216, 7.497], [7.029, 0.372, 6.47], [5.296, 6.56, 16.416], [2.605, 8.134, 6.481], [6.599, 0.377, 8.095], [6.583, 7.89, 6.024], [1.892, 2.242, 17.976], [2.824, 9.341, 19.991], [6.348, 5.81, 23.631], [1.429, 0.562, 21.825], [4.005, 4.122, 19.531], [2.54, 9.309, 22.107], [6.822, 9.797, 15.943], [9.206, 4.06, 21.627], [1.342, 5.159, 14.942], [2.896, 4.22, 15.525], [8.742, 0.755, 14.755], [9.282, 4.279, 19.553], [3.906, 2.312, 23.595], [1.506, 9.562, 18.367], [-0.046, 0.559, 23.212], [3.959, 0.563, 21.631], [9.154, 2.312, 23.586], [2.543, 2.312, 22.116], [7.79, 5.809, 22.103], [9.153, 5.815, 23.582], [6.349, 9.305, 23.632], [2.892, 2.314, 19.927], [1.097, 2.31, 23.639], [5.204, 0.556, 23.216], [3.956, 4.059, 21.632], [0.673, 3.445, 19.236], [1.74, 1.869, 12.958], [6.675, 4.058, 21.824], [3.921, 7.552, 19.394], [5.203, 7.557, 23.21], [0.565, 0.862, 18.757], [5.204, 4.058, 23.217], [7.792, 2.309, 22.109], [2.898, 5.809, 19.992], [5.406, 2.582, 19.402], [1.426, 4.06, 21.826], [10.325, 3.239, 18.015], [5.262, 9.114, 19.588], [9.204, 7.559, 21.62], [6.676, 0.558, 21.822], [10.135, 5.974, 18.91], [6.107, 5.366, 17.076], [6.964, 2.191, 18.14], [-0.049, 4.06, 23.215], [9.366, 9.601, 15.917], [2.54, 5.812, 22.109], [1.096, 5.812, 23.633], [9.208, 0.564, 21.624], [9.298, 8.225, 14.569], [3.954, 7.557, 21.625], [6.349, 2.306, 23.636], [4.314, 0.545, 19.512], [8.311, 2.259, 19.9], [3.858, 3.946, 13.78], [9.297, 0.39, 19.508], [8.792, 8.704, 17.575], [5.03, 7.803, 17.448], [3.964, 5.929, 15.83], [3.012, 0.528, 17.966], [-0.049, 7.559, 23.207], [10.486, 9.057, 19.584], [1.423, 7.56, 21.815], [3.906, 9.308, 23.582], [7.79, 9.309, 22.101], [6.694, 9.155, 18.045], [7.938, 6.324, 12.848], [6.674, 7.559, 21.814], [1.098, 9.307, 23.632], [9.106, 7.561, 19.366], [9.155, 9.31, 23.577], [3.904, 5.812, 23.587], [0.709, 9.648, 16.502], [6.572, 2.274, 16.102], [7.866, 5.751, 20.084], [1.755, 2.562, 16.043], [5.39, 5.667, 19.449], [6.38, 8.898, 12.58], [6.286, 7.196, 15.28], [6.934, 0.858, 14.97], [2.398, 7.786, 15.887], [10.497, 7.084, 13.436], [3.24, 3.868, 17.68], [7.294, 7.139, 18.342], [1.072, 3.768, 12.618], [7.308, 8.17, 10.134], [7.69, 4.183, 18.291], [6.52, 7.223, 13.449], [7.882, 9.388, 19.9], [8.576, 4.379, 13.895], [10.139, 3.76, 15.842], [5.805, 0.506, 18.144]]}, "run_times": ["melt and quench of 2 cells with the learned potential PET-MAD, 64 runs (163 atoms): 2,090 to 4,747 s each on 4 vCPUs (AMD EPYC, Intel Xeon).", "r²SCAN relaxation, 121 runs (163 atoms): 178 to 1,068 s each on 16 vCPUs (AMD EPYC, Intel Xeon).", "HSE06 single point, 3 runs (163 atoms): 569 to 988 s each on 16 vCPUs (AMD EPYC, Intel Xeon)."]}